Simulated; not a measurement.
{"property": "core-level binding energies and their shifts (XPS)", "surface": "amorphous Al₂O₃ with 7.2 F per nm²", "species": "AlMe2(OiPr) (isopropoxodimethylaluminium), adsorbed whole. Its O is bonded to 1 Al of the surface; its Al is bonded to 1 F of the surface. Within the slab 1 Al–O and 1 Al–F bonds opened.", "structure_from": "r²SCAN+rVV10 in our DFT code relaxed it, after a search with a learned potential. It's the lowest structure found in which the adsorbate stays whole, and its reactions, which may lead lower, weren't searched for. In that functional it lies at -2.81 eV from the clean slab and the free adsorbate.", "series": ["Core levels after adsorption of compounds of Al on amorphous Al₂O₃ with 7.2 F per nm², changing the ligands"], "slab": "The slab was cut from a glass that the learned potential PET-MAD-S 1.6 quenched from the melt, and that r²SCAN+rVV10 relaxed to zero stress. Its lower part is held, and carries three split water molecules. That potential placed the water, and annealed the slab, and r²SCAN+rVV10 then chose among several forms. The top's F atoms took the places of the hydroxyls from four split water molecules. Here its cell has 37 Al, 54 O, 8 F, 19 H and 5 C in all, on 1.11 nm², which makes 0.90 of the added species per nm². This is one patch of 1.1 nm² of one glass, whose sites differ from each other and from other patches'. The clean face is metastable, as a rearranged form of a slab of 103 atoms lies about 1.2 eV lower in r²SCAN+rVV10.", "definition": "A binding energy is the energy that takes one electron out of that atom's core shell, with the other electrons relaxed and the nuclei held, as in the main line of an X-ray photoelectron spectrum (XPS). It counts from the clean face's vacuum level, with the substrate's own lines held where they are on the clean face, as spectra are aligned in practice. A measured spectrum counts from the sample's Fermi level, and so lies several eV lower, so it's the distances between the lines here, the substrate's included, that compare with one. A shift is this line less the other, so that a positive one is a higher binding energy. Its initial-state part is the change in the depth of the shell's Kohn–Sham level without a hole, and its final-state part is the rest, which is negative where the hole is better screened. Satellites, multiplets and vibrations are left out.", "method": "Plane-wave PAW DFT in VASP 6.6.1, in r²SCAN, HSE06 and PBEsol, all on that one structure, with a cutoff of 450 eV, real-space projectors, Gaussian smearing of 0.05 eV, the Γ point, and the Coulomb kernel cut off across the vacuum. The PAW files are Al_GW, O, F, H and C. Each energy is the difference of two self-consistent total energies, with and without the hole (ΔSCF). The hole is spherical and has no spin, and the rest of the core is frozen. The runs have no spin. The electron leaves the slab. Our own classical correction turns the thin slab, with a hole in every cell, into a thick solid with one hole. It treats the hole as a charge in a layered dielectric (after Komsa and Pasquarello, Phys. Rev. Lett. 110, 095505, 2013), whose permittivity is the slab's own answer to a field in r²SCAN. With a hole the bands' fillings are held, with few or no empty bands, so VASP's warnings of too few bands and of their order are expected. The energy is minimised until a step gains under 3 meV, or for at most 16 steps (twice, if those still gain over 30), in PBEsol from the ground state's orbitals, and then in each other functional from the last one's. That aims at the state which grows out of the ground state, though where the hole pulls an empty level down, electrons can drift into it. Charges are Bader's, from critic2, and count the hole's own. They're only a rough guide to a shift, since a hole makes its atom's basin swell, and the border between two atoms of one element moves easily. So a species' gain of Bader electrons overstates what the hole draws from the slab, most of all where its atom is bonded to the surface. A bond here is a distance within about 0.4 Å of the sum of two covalent radii.", "scale": "The calculation gives only differences, so each functional is made to match one measured line of each element, which no shift depends on: Al 2p3/2 at 72.7 eV from the Fermi level in aluminium (as given by Preobrajenski et al., 2021), with HSE06 made to match r²SCAN on AlCl3 gas instead; O 1s at 539.9 eV in H2O gas (as given by Ozaki et al., 2016); C 1s at 290.84 eV in CH4 gas (as given by Wang and Chong, 2025); F 1s at 694.31 eV in HF gas (as given by Beach, 1985). ", "known_errors": "Our lab check was on OH, water and small molecules on oxides, half of them on TiO₂. r²SCAN missed 14 measured shifts between two lines of one element in one sample by 0.30 eV on average, or 11% of their mean size (HSE06 by 0.31 eV and PBEsol by 0.29 eV), and by 1.1 at most, and had the right sign in 14 of the 14 of 0.2 eV or more. It missed 4 distances between lines of unlike elements by 0.34 eV on average, or 0.16% (HSE06 by 0.26 eV and PBEsol by 0.53 eV), and by 0.5 at most. That met our own marks. It had no case like this one, with such a species on this sort of substrate, so these values' errors may be larger. The scale of Al is set in a metallic crystal, and carries over to other materials less well. On such scales r²SCAN's binding energies of gases were off from measurements by -0.1 to +0.1 eV for Sn, -1.2 to -0.3 eV for Ti, -1.1 to -0.3 eV for Cr, +0.3 to +0.4 eV for Fe and +0.2 to +0.9 eV for Co (at most 0.3%), and no other element was tested. A distance between such a line and another element's has that error too, and shifts between like compounds should be surer. On the molecules by which we chose the PAW files, r²SCAN's shifts differed on average from those of all-electron PySCF, whose whole core relaxes, by 0.15 eV for Al (6%; 6 molecules; 0.09 eV in the final-state part alone), 0.03 eV for O (2%; 8 molecules; 0.05 eV in the final-state part alone), 0.05 eV for C (1%; 10 molecules; 0.03 eV in the final-state part alone) and 0.03 eV for F (3%; 8 molecules; 0.01 eV in the final-state part alone). In tests on a few insulators and semiconductors, a line moved by 0.03 eV on average and 0.16 at most with the holes twice as far apart, at the same coverage (21 holes, in PBEsol); by 0.03 eV on average and 0.10 at most with a thicker slab (9 holes, in PBEsol); by 0.01 eV on average and 0.08 at most with a finer k-mesh (15 holes, in PBEsol); by 0.03 eV on average and 0.13 at most with a cutoff of 600 eV and exact projectors (9 holes, in r²SCAN). Between our thin slabs of one compound, the distance of the substrate's own lines from each other varies by up to about 0.4 eV (0.7 in SrTiO₃). No shift of a surface species from a free molecule was checked against measurements, and such a one also has the error of the face's vacuum level. The lines are for this coverage, and include the field of the species in the other cells. In three PBEsol tests outside metals, a quarter of the coverage moved a line by 0.14 to 0.37 eV, or 14 to 27% of the species' change to the vacuum level. A line also depends on its structure: bonds 0.02 Å shorter moved one molecule's Hf 4f by 0.22 eV.", "substrate": {"about": "Its own lines are of a hole on one atom near the clean slab's middle, which is only 5 Å under its outermost atoms, moved by their initial-state shifts to the mean of that element's atoms there.", "binding_energy_eV": {"Al 2p3/2": {"r²SCAN": 81.18, "HSE06": 81.2, "PBEsol": 80.92}, "O 1s": {"r²SCAN": 537.72, "HSE06": 537.72, "PBEsol": 537.74}}, "standard_deviation_of_those_atoms'_levels_in_r²SCAN_eV": {"Al": 0.41, "O": 0.36}, "electronic_permittivity_in_the_slab's_middle_in_r²SCAN": 2.7, "change_of_the_vacuum_level_from_the_clean_face's_in_r²SCAN_eV": -0.53}, "lines": [{"line": "Al 2p3/2", "atom": "Al1", "which_is": "Al in AlMe2(OiPr), bonded to O and 2 C, and to F of the surface", "atoms_like_it_with_itself": 1, "bond_lengths_ang": {"O": [1.88], "C": [1.95, 1.95], "surface F": [1.85]}, "height_over_the_clean_face's_outermost_heavy_atom_ang": 1.3, "binding_energy_eV": {"r²SCAN": 79.86, "HSE06": 79.85, "PBEsol": 79.72}, "shifts": [{"from": "the substrate's own line", "eV": {"r²SCAN": -1.32, "HSE06": -1.35, "PBEsol": -1.21}, "initial-state_part_in_r²SCAN_eV": -1.57, "final-state_part_in_r²SCAN_eV": 0.25}, {"from": "free AlMe2(OiPr)'s Al bonded to O and 2 C", "eV": {"r²SCAN": 0.42, "HSE06": 0.42, "PBEsol": 0.34}, "initial-state_part_in_r²SCAN_eV": 1.12, "final-state_part_in_r²SCAN_eV": -0.7}], "in_r²SCAN": {"bader_charge_without_and_with_the_hole_e": [2.36, 2.56], "species'_gain_of_bader_electrons_with_the_hole": 0.11, "correction_for_the_hole's_images_already_included_eV": 3.2}}, {"line": "O 1s", "atom": "O2", "which_is": "O in AlMe2(OiPr), bonded to C and Al, and to Al of the surface", "atoms_like_it_with_itself": 1, "bond_lengths_ang": {"C": [1.48], "Al": [1.88], "surface Al": [1.82]}, "height_over_the_clean_face's_outermost_heavy_atom_ang": 0.3, "binding_energy_eV": {"r²SCAN": 538.42, "HSE06": 538.42, "PBEsol": 538.45}, "shifts": [{"from": "the substrate's own line", "eV": {"r²SCAN": 0.7, "HSE06": 0.7, "PBEsol": 0.71}, "initial-state_part_in_r²SCAN_eV": 0.37, "final-state_part_in_r²SCAN_eV": 0.33}, {"from": "free AlMe2(OiPr)'s O bonded to C and Al", "eV": {"r²SCAN": 1.62, "HSE06": 1.67, "PBEsol": 1.53}, "initial-state_part_in_r²SCAN_eV": 2.4, "final-state_part_in_r²SCAN_eV": -0.78}], "in_r²SCAN": {"bader_charge_without_and_with_the_hole_e": [-1.43, -0.83], "species'_gain_of_bader_electrons_with_the_hole": 0.11, "correction_for_the_hole's_images_already_included_eV": 3.1}}, {"line": "C 1s", "atom": "C3", "which_is": "C in AlMe2(OiPr), bonded to 3 H and Al", "atoms_like_it_with_itself": 2, "bond_lengths_ang": {"H": [1.09, 1.09, 1.09], "Al": [1.95]}, "height_over_the_clean_face's_outermost_heavy_atom_ang": 1.0, "binding_energy_eV": {"r²SCAN": 289.12, "HSE06": 289.17, "PBEsol": 289.17}, "shifts": [{"from": "free AlMe2(OiPr)'s C bonded to 3 H and Al", "eV": {"r²SCAN": -0.46, "HSE06": -0.45, "PBEsol": -0.51}, "initial-state_part_in_r²SCAN_eV": 0.3, "final-state_part_in_r²SCAN_eV": -0.76}], "in_r²SCAN": {"bader_charge_without_and_with_the_hole_e": [-0.75, -1.37], "species'_gain_of_bader_electrons_with_the_hole": 0.06, "range_of_the_like_atoms'_initial-state_shifts_from_this_one_eV": [0.0, 0.06], "correction_for_the_hole's_images_already_included_eV": 3.16}}, {"line": "C 1s", "atom": "C4", "which_is": "C in AlMe2(OiPr), bonded to H, O and 2 C", "atoms_like_it_with_itself": 1, "bond_lengths_ang": {"H": [1.1], "O": [1.48], "C": [1.51, 1.52]}, "height_over_the_clean_face's_outermost_heavy_atom_ang": 1.2, "binding_energy_eV": {"r²SCAN": 292.74, "HSE06": 292.83, "PBEsol": 292.7}, "shifts": [{"from": "free AlMe2(OiPr)'s C bonded to H, O and 2 C", "eV": {"r²SCAN": 0.84, "HSE06": 0.89, "PBEsol": 0.76}, "initial-state_part_in_r²SCAN_eV": 1.62, "final-state_part_in_r²SCAN_eV": -0.78}], "in_r²SCAN": {"bader_charge_without_and_with_the_hole_e": [0.44, -0.6], "species'_gain_of_bader_electrons_with_the_hole": 0.08, "correction_for_the_hole's_images_already_included_eV": 3.16}}, {"line": "C 1s", "atom": "C5", "which_is": "C in AlMe2(OiPr), bonded to 3 H and C", "atoms_like_it_with_itself": 2, "bond_lengths_ang": {"H": [1.09, 1.09, 1.09], "C": [1.51]}, "height_over_the_clean_face's_outermost_heavy_atom_ang": 1.3, "binding_energy_eV": {"r²SCAN": 290.64, "HSE06": 290.66, "PBEsol": 290.6}, "shifts": [{"from": "free AlMe2(OiPr)'s C bonded to 3 H and C", "eV": {"r²SCAN": 0.34, "HSE06": 0.36, "PBEsol": 0.28}, "initial-state_part_in_r²SCAN_eV": 1.06, "final-state_part_in_r²SCAN_eV": -0.72}], "in_r²SCAN": {"bader_charge_without_and_with_the_hole_e": [0.07, -1.08], "species'_gain_of_bader_electrons_with_the_hole": 0.06, "range_of_the_like_atoms'_initial-state_shifts_from_this_one_eV": [0.0, 0.27], "correction_for_the_hole's_images_already_included_eV": 3.17}}, {"line": "Al 2p3/2", "atom": "Al6", "which_is": "surface Al bonded to F and 3 O, and to O of the species", "atoms_like_it_with_itself": 1, "bond_lengths_ang": {"F": [1.82], "O": [1.85, 1.87, 1.97], "species O": [1.82]}, "height_over_the_clean_face's_outermost_heavy_atom_ang": -1.5, "binding_energy_eV": {"r²SCAN": 81.59, "HSE06": 81.59, "PBEsol": 81.27}, "shifts": [{"from": "the substrate's own line", "eV": {"r²SCAN": 0.41, "HSE06": 0.4, "PBEsol": 0.35}, "initial-state_part_in_r²SCAN_eV": 0.29, "final-state_part_in_r²SCAN_eV": 0.12}], "in_r²SCAN": {"bader_charge_without_and_with_the_hole_e": [2.52, 2.97], "correction_for_the_hole's_images_already_included_eV": 2.88}}, {"line": "F 1s", "atom": "F7", "which_is": "surface F bonded to Al, and to Al of the species", "atoms_like_it_with_itself": 1, "bond_lengths_ang": {"Al": [1.75], "species Al": [1.85]}, "height_over_the_clean_face's_outermost_heavy_atom_ang": 0.3, "binding_energy_eV": {"r²SCAN": 693.36, "HSE06": 693.27, "PBEsol": 693.2}, "in_r²SCAN": {"bader_charge_without_and_with_the_hole_e": [-0.89, -0.06], "correction_for_the_hole's_images_already_included_eV": 3.06}}, {"line": "O 1s", "atom": "O8", "which_is": "surface O bonded to 3 Al", "atoms_like_it_with_itself": 1, "bond_lengths_ang": {"Al": [1.78, 1.85, 1.86]}, "height_over_the_clean_face's_outermost_heavy_atom_ang": -3.7, "binding_energy_eV": {"r²SCAN": 537.48, "HSE06": 537.48, "PBEsol": 537.51}, "shifts": [{"from": "the substrate's own line", "eV": {"r²SCAN": -0.24, "HSE06": -0.23, "PBEsol": -0.23}, "initial-state_part_in_r²SCAN_eV": -0.35, "final-state_part_in_r²SCAN_eV": 0.11}], "in_r²SCAN": {"bader_charge_without_and_with_the_hole_e": [-1.66, -0.95], "correction_for_the_hole's_images_already_included_eV": 2.69}}, {"line": "Al 2p3/2", "atom": "Al9", "which_is": "surface Al bonded to F and 3 O", "atoms_like_it_with_itself": 1, "bond_lengths_ang": {"F": [1.65], "O": [1.76, 1.83, 1.85]}, "height_over_the_clean_face's_outermost_heavy_atom_ang": -1.6, "binding_energy_eV": {"r²SCAN": 81.07, "HSE06": 81.09, "PBEsol": 80.81}, "shifts": [{"from": "the substrate's own line", "eV": {"r²SCAN": -0.12, "HSE06": -0.1, "PBEsol": -0.11}, "initial-state_part_in_r²SCAN_eV": -0.49, "final-state_part_in_r²SCAN_eV": 0.37}], "in_r²SCAN": {"bader_charge_without_and_with_the_hole_e": [2.49, 2.96], "correction_for_the_hole's_images_already_included_eV": 2.83}}], "agreement_of_the_functionals": {"shifts_whose_sign_they_agree_on": 10, "shifts_whose_sign_they_disagree_on": 0, "their_mean_span": "0.07 eV, or 11% of the shifts' mean size"}, "clean_face's_top_atoms'_binding_energies_in_r²SCAN_eV": ["F bonded to 2 Al, 0.0 Å deep: 692.31", "F bonded to 2 Al, 1.3 Å deep: 693.33", "Al bonded to 2 F and 2 O, 1.0 Å deep: 81.18", "Al bonded to 2 F and 2 O, 2.4 Å deep: 81.94", "O bonded to 3 Al, 2.1 Å deep: 537.58", "O bonded to 3 Al, 2.3 Å deep: 538.76", "F bonded to Al, 0.5 Å deep: 690.53", "F bonded to Al, 1.5 Å deep: 691.86", "Al bonded to 2 F and 3 O, 1.5 Å deep: 81.08", "Al bonded to F and 4 O, 2.0 Å deep: 82.10", "Al bonded to 4 O and 2 F, 2.7 Å deep: 81.97", "Al bonded to 4 O, 2.9 Å deep: 80.53", "Al bonded to 4 O, 2.7 Å deep: 81.53"], "structure": {"about": "In Å, with z along the outward normal. The atoms with lines are numbered, and the rest of the species and the slab's nearest atoms follow.", "cell_ang": [[10.363, 0.0, 0.0], [-0.074, 10.699, 0.0], [0.0, 0.0, 25.0]], "atoms": ["Al1 0.00 0.00 0.00", "O2 0.05 1.63 -0.93", "C3 -1.74 -0.83 -0.24", "C4 -0.58 2.64 -0.05", "C5 0.28 3.88 0.02", "Al6 0.36 1.88 -2.71", "F7 1.18 -1.09 -0.91", "O8 1.41 2.27 -4.93", "Al9 0.67 -3.37 -2.89", "C 0.92 0.21 1.70", "H 0.29 0.59 2.51", "H 1.79 0.88 1.63", "H 1.31 -0.76 2.04", "H -1.68 -1.92 -0.15", "H -2.19 -0.62 -1.21", "H -2.46 -0.50 0.52", "C -2.00 2.92 -0.48", "H -2.51 3.48 0.30", "H -2.56 2.00 -0.65", "H -2.02 3.54 -1.38", "H -0.60 2.16 0.94", "H 1.30 3.63 0.30", "H 0.29 4.41 -0.93", "H -0.13 4.56 0.76", "F 0.91 -3.99 -1.37", "Al 2.27 -0.98 -2.28", "O -0.38 -2.02 -3.27", "Al 1.66 2.24 -6.70", "F 1.76 3.03 -2.51", "O -0.54 -4.45 -3.73", "O 2.27 -2.52 -3.26", "O -1.08 0.92 -3.34", "Al 2.71 3.25 -4.03", "Al 2.28 0.64 -4.69", "O 1.49 0.43 -3.01", "O -0.74 3.33 -3.49", "O 2.84 0.89 -6.51", "O 3.68 1.74 -3.91", "O 3.46 3.77 -5.71", "O 1.69 -5.84 -4.39", "Al -1.50 -3.00 -4.45", "O 0.05 1.81 -7.26", "F 3.81 -0.77 -1.71", "Al -2.08 2.23 -3.98", "O 0.81 -0.45 -5.27", "O -3.76 2.82 -3.53", "Al -0.09 -5.99 -4.43", "Al -0.58 -0.52 -4.17"]}, "run_times": ["the ground state of a slab in VASP, in PBEsol and then r²SCAN and then HSE06, with its answer to a field (123 atoms): 674 s on 16 vCPUs (AMD EPYC).", "a core hole of a slab in VASP, in PBEsol and then r²SCAN and then HSE06, 9 runs (123 atoms): 408 to 568 s each on 16 vCPUs (AMD EPYC, Intel Xeon)."]}